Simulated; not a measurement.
{"formula": "CaZr(BO3)2", "space_group": "R-3", "property": "effective masses", "method": {"name": "r²SCAN without spin–orbit coupling or phonons, as the bare bands' conductivity masses, averaged over each edge's carriers at 300 K", "program": "The DFT code and BoltzTraP2 26.3.1", "known_error": "In our tests against HSE06 with spin–orbit coupling, r²SCAN's mean masses were 8% off for the electrons of 12 semiconductors and 13% off for the holes of nine, which were mostly too light."}, "notes": ["A carrier's mass is the harmonic mean over directions.", "The distance to the next band is the least at one k-point, among the states within 0.1 eV of the edge.", "Coordinates of k are in the reciprocal axes of the conventional cell.", "The remaining notes are on the crystal's structure and ground state.", "The gap in r²SCAN is typically 20 to 30% too narrow, by our tests."], "structure": {"cell": {"a": 4.938, "c": 16.123}, "sites": [["Ca", "3a", 0, 0, 0], ["Zr", "3b", 0, 0, 0.5], ["B", "6c", 0, 0, 0.2436], ["O", "18f", 0.0331, 0.2937, 0.2441]], "relaxed_in": "r²SCAN", "starting_structure": "a calculated one, made by putting other elements into a structure from the Materials Project or the Crystallography Open Database and relaxing it with the learned potential PET-OMat"}, "values": {"electron_mass_mₑ": 2.2, "electron_masses_by_direction_mₑ": {"in the ab plane": 1.9, "along c": 3.4}, "electron_density_of_states_mass_mₑ": 4.4, "effective_density_of_conduction_states_at_300_K_per_cm3": 2.3e+20, "conduction_bottom_at": "zone-boundary point k = (0, 0.5, 1)", "distance_to_the_next_conduction_band_eV": 0.34, "hole_mass_mₑ": 2.4, "hole_masses_by_direction_mₑ": {"in the ab plane": 1.8, "along c": 5.7}, "hole_density_of_states_mass_mₑ": 5.1, "effective_density_of_valence_states_at_300_K_per_cm3": 2.9e+20, "valence_top_at": "zone-boundary point k = (0, 0.5, 1)", "distance_to_the_next_valence_band_eV": 0.29}, "ground_state": {"method": "r²SCAN", "program": "dft", "energy_above_hull_meV_per_atom": 9, "magnetic_order": "none"}, "run_times": {"this_property": ["r²SCAN single point with band energies, 2 runs (10 atoms, 98 k-points): 14 s (bands at 114 k-points) and 18 s (bands at 159 k-points) on 4 vCPUs (AMD EPYC).", "r²SCAN single point with band energies, 3 runs (10 atoms, 98 k-points): from 8 s (bands at 265 k-points) to 12 s (bands at 320 k-points) on 16 vCPUs (AMD EPYC), summing to 31 s.", "BoltzTraP2, band interpolation and Boltzmann transport (10 atoms, 6 bands, 514 irreducible k-points): 13 s on 4 vCPUs (AMD EPYC).", "Together these used 11 vCPU-minutes."]}}